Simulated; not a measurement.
{"formula": "Sr3BiN", "space_group": "Pm-3m", "property": "Seebeck coefficient against doping and temperature", "of": {"carriers": "electrons"}, "method": {"name": "Boltzmann equation at a constant relaxation time, on HSE06's bands with spin–orbit coupling, as our own script fitted them to its levels and r²SCAN's", "program": "The DFT code and BoltzTraP2 26.3.1", "known_error": "In our tests on 16 doped crystals with gaps under 1 eV in r²SCAN, it missed 66 measured coefficients by 20 μV/K in the median, and nine in ten by under 70."}, "notes": ["BoltzTraP2 interpolated the bands from 58 k-points that symmetry leaves distinct, and misses further points near the edges by about 1 meV.", "The undoped values hang on the gap, and the coefficient above all on the assumption that electrons and holes have the same relaxation time. At 300 and 600 K they hold only for a perfect crystal, since a real one's defects can outnumber so few carriers. At 300 K the coefficient can be tens of μV/K off, since the sums count no state over 18 kT from the Fermi level.", "Each mass is that of one parabolic band with as many electrons and the same conductivity or Seebeck coefficient. Those are of the electrons alone, and count the undoped crystal's own among them.", "While one sign of carrier conducts, the coefficient depends on how the relaxation time changes with energy, and not on its length. The second set of values has scattering in proportion to the density of states, which in doped crystals missed measurements by more, nearly always falling short, and sometimes had the wrong sign.", "Doping only moves the Fermi level in the static crystal's bands, which is crude at 10²¹ per cm³. Phonon drag and polarons are left out, and whether the crystal can be so doped or so heated isn't calculated.", "The remaining notes are on the crystal's structure and ground state.", "The ground state's two gaps alone don't show whether spin–orbit coupling has inverted the bands.", "Without spin–orbit coupling, the gap in r²SCAN+rVV10 of a compound of Pb, Bi or Po can be far wider than the real one, as it is in PbTe and Bi₂Te₃.", "With spin–orbit coupling a gap in r²SCAN+rVV10 is usually too narrow, unless the bands are inverted, so it needn't be nearer the real one than the gap without."], "caution": "Some of these results are doubtful; see the notes after them.", "values": {"net_doping_per_cm3": [1e+18, 1e+19, 1e+20, 1e+21], "seebeck_coefficient_microvolt_per_K": {"300 K": [-394, -207, -76, null], "600 K": [-491, -305, -137, null], "900 K": [-194, -356, -186, null]}, "seebeck_coefficient_with_scattering_by_density_of_states_microvolt_per_K": {"300 K": [-329, -149, -44, null], "600 K": [-413, -240, -86, null], "900 K": [28, -275, -124, null]}, "conductivity_over_relaxation_time_1e18_per_ohm_m_s": {"300 K": [0.095, 0.91, 7.9, null], "600 K": [0.084, 0.82, 7.6, null], "900 K": [0.17, 0.78, 7.3, null]}, "undoped_seebeck_coefficient_microvolt_per_K": {"300 K": 264, "600 K": 116, "900 K": 52}, "undoped_seebeck_coefficient_with_scattering_by_density_of_states_microvolt_per_K": {"300 K": 629, "600 K": 330, "900 K": 211}, "undoped_conductivity_over_relaxation_time_1e18_per_ohm_m_s": {"300 K": 1.8e-05, "600 K": 0.013, "900 K": 0.16}, "undoped_carriers_of_each_sign_per_cm3": {"300 K": 69000000000000.0, "600 K": 6.2e+16, "900 K": 8.2e+17}, "fermi_level_above_the_conduction_band_bottom_eV": {"300 K": [-0.05, 0.02, 0.14, null], "600 K": [-0.17, -0.04, 0.12, null], "900 K": [-0.28, -0.12, 0.09, null]}, "conductivity_mass_in_electron_masses": {"300 K": [0.3, 0.31, 0.36, null], "600 K": [0.34, 0.34, 0.37, null], "900 K": [0.36, 0.37, 0.39, null]}, "seebeck_mass_in_electron_masses": {"300 K": [0.46, 0.47, 0.57, null], "600 K": [0.52, 0.53, 0.58, null], "900 K": [0.57, 0.57, 0.61, null]}, "highest_power_factor_over_relaxation_time_1e10_W_per_m_K2_s": {"300 K": 4.7, "600 K": 14, "900 K": 29}, "doping_at_that_power_factor_per_cm3": {"300 K": 5e+19, "600 K": 1e+20, "900 K": 5e+20}, "seebeck_coefficient_at_that_power_factor_microvolt_per_K": {"300 K": -103, "600 K": -119, "900 K": -93}, "with_a_coefficient_of_at_least_100_microvolt_per_K": {"highest_power_factor_over_relaxation_time_1e10_W_per_m_K2_s": {"900 K": 29}, "doping_at_that_power_factor_per_cm3": {"900 K": 4e+20}, "seebeck_coefficient_at_that_power_factor_microvolt_per_K": {"900 K": -101}}, "gap_of_these_bands_eV": 0.58}, "structure": {"cell": {"a": 5.199}, "sites": [["Sr", "3c", 0, 0.5, 0.5], ["Bi", "1a", 0, 0, 0], ["N", "1b", 0.5, 0.5, 0.5]], "relaxed_in": "r²SCAN+rVV10", "starting_structure": "a calculated one from the Materials Project"}, "ground_state": {"method": "r²SCAN+rVV10", "program": "dft", "energy_above_hull_meV_per_atom": 0, "magnetic_order": "none"}, "notes_on_the_results": {"notes": ["The bands are r²SCAN's, corrected by a fit to HSE06's own levels at 49 k-points. Near the edges the fit misses a point that is left out of it by about 2 meV, on average.", "The bands have a gap of 0.58 eV, against a gap of 0.36 eV in r²SCAN with spin–orbit coupling.", "Within 0.3 eV of their bottom, the conduction bands have minima at Γ (one valley, shared by 2 bands).", "The undoped crystal's own electrons and holes change the coefficient by 10 μV/K or more up to 10¹⁹ per cm³ at 900 K, and the second set's often at heavier doping and lower temperature too. Those values hang on the gap, and on giving electrons and holes the same relaxation time.", "A null Seebeck coefficient at one doping is where the Fermi level would lie over 0.5 eV beyond the gap, which wasn't calculated.", "The highest power factor is sought among the dopings of 10¹⁷ to 10²¹ per cm³ that give the coefficient the carriers' own sign, and leave the Fermi level within 0.5 eV of the gap. At 900 K its coefficient is under 100 μV/K in size, so the carriers' own conduction of heat would leave a poor thermoelectric.", "The remaining notes are on the crystal's structure and ground state.", "Learned potentials relaxed some other structures of this formula and put them higher, and DFT didn't calculate them, so one may still be lower."]}, "run_times": {"this_property": ["r²SCAN single point, 2 runs (5 atoms): 5 s (54 k-points) and 6 s (256 k-points) on 4 vCPUs (AMD EPYC).", "r²SCAN single point with band energies, 2 runs (5 atoms, 256 k-points): 5 s (bands at 2 k-points) and 10 s (bands at 44 k-points) on 4 vCPUs (AMD EPYC).", "r²SCAN+SOC single point with band energies, 5 runs (5 atoms, 128 k-points): from 11 s (bands at 11 k-points) to 19 s (bands at 35 k-points) on 4 vCPUs (AMD EPYC), summing to 73 s.", "Gaussian-process model of a hybrid's correction to the bands, 3 runs: 1 s each on 4 vCPUs (AMD EPYC), summing to 3 s.", "HSE06+SOC single point with band energies, 2 runs (5 atoms, 54 k-points, light settings): 63 s (bands at 13 k-points) and 85 s (bands at 28 k-points) on 16 vCPUs (AMD EPYC).", "BoltzTraP2, band interpolation and Boltzmann transport (5 atoms, 8 bands, 58 irreducible k-points): 5 s on 4 vCPUs (AMD EPYC).", "BoltzTraP2, band interpolation and search for valleys (5 atoms, 8 bands, 58 irreducible k-points): 5 s on 4 vCPUs (AMD EPYC).", "Together these used 47 vCPU-minutes."]}}